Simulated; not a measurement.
{"formula": "YCuS2", "space_group": "Pnma", "property": "core-level shift in X-ray photoemission", "of": {"line": "Y 3d", "reference": "yttrium, in space group 194"}, "method": {"name": "r²SCAN without spin–orbit coupling, with a core electron taken out of one atom in a supercell of 64 atoms, and the valence electrons relaxed (ΔSCF). Our own script subtracts the reference crystal's result", "program": "VASP 6.6.1, with our DFT code and pydefect 0.10.1 for a charged supercell's images", "known_error": "In our tests on 31 lines of mostly covalent crystals with a gap and no oxygen or halogen, it missed the measured shifts by 0.3 eV on average, usually too high, and by about 0.9 in diamond, AlN and ZnS, while in ionic oxides most shifts were about 1 eV too high."}, "notes": ["The hole leaves the supercell charged. The screening part includes a correction of +0.25 eV for its periodic images, with the electrons' permittivity of 6.5 to 7.4 that our DFT code gives in r²SCAN.", "Counted from the valence band's top, as the known error's measurements of such crystals are too, a shift tells as much of that top as of the atom's charge. Counted from the Fermi level, as most spectra are, the line would lie higher by up to that top's real distance from the conduction band. The top is r²SCAN's, whose error differs between kinds of state, so a small shift between two crystals with unlike tops may be the functional's.", "A positive shift is a higher binding energy than the reference's. The initial-state part is from the level's depth in the ground state, and the screening part is positive where the hole is screened less well than in the reference. Satellites, vibrations and surfaces are left out.", "The level's depth is from the crystal's own cell, and the screening part from two runs of the supercell with the same settings, with the hole and without. There the hole's atom is a species of its own, and the others may have softer PAW files.", "The reference was calculated at its measured structure.", "The remaining notes are on the crystal's structure and ground state.", "r²SCAN puts Cu's and Ag's filled d levels too high, so such a compound's gap is typically 0.6 to 1.1 eV too narrow, and can close."], "values": {"binding_energy_from_the_valence_band_top_eV": 156.79, "binding_energy_shift_eV": 0.99, "initial_state_part_eV": -0.26, "screening_part_eV": 1.25, "counted_from": "the valence band's top", "reference_counted_from": "the Fermi level"}, "structure": {"cell": {"a": 13.454, "b": 3.946, "c": 6.245}, "sites": [["Y", "4c", 0.1345, 0.25, 0.0023], ["Cu", "4c", 0.4565, 0.25, 0.1218], ["S", "4c", 0.2979, 0.25, 0.2562], ["S", "4c", 0.4612, 0.25, 0.7461]], "relaxed_in": "r²SCAN", "starting_structure": "a measured one from the Crystallography Open Database"}, "ground_state": {"method": "r²SCAN", "program": "our DFT code", "energy_above_hull_meV_per_atom": 0, "magnetic_order": "none"}, "run_times": {"this_property": ["Our DFT code, r²SCAN DFPT permittivity and Born charges with their ground state (16 atoms, 64 k-points, 64-point k-mesh for the density and further k-points of its own for the field's response): 40 s on 16 vCPUs (AMD EPYC).", "pydefect, image-charge correction: 2 s on 4 vCPUs (Intel Xeon).", "Its runs, timed or not, include those on its reference."]}}